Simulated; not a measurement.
{"formula": "Co5Pt", "space_group": "Cm", "property": "magnetocrystalline anisotropy and orbital moments", "method": {"name": "r²SCAN with spin–orbit coupling, in the projected form, by second variation, summed by tetrahedra, without the spins' canting", "program": "dft", "known_error": "On 20 ferromagnetic metals in our tests, given their measured structures and orders, it had the measured easy direction for 16 and the anisotropy constant within a factor of two for 10, but another order can reverse its sign. r²SCAN has no unique form for spins that can tilt. On 60 random magnets with small cells, in the DFT code but with smearing, older PAW data and coarser k-meshes, the spin–orbit part in its multicollinear form, which we trust less, differed from the projected form's by a median of 21%, and had the other sign for 6."}, "notes": ["The anisotropy field is 2K/M, the magnetic hardness is √(K/μ₀M²), and the bound on the energy product is for a coercivity as large as that field.", "With so heavy an element, second variation can be a third off a self-consistent result.", "The anisotropy is for 0 K, and includes the dipolar energy. We haven't tested the orbital moments against measurements.", "An element's sites are numbered as they come in the structure.", "The remaining notes are on the crystal's structure and ground state.", "r²SCAN puts the magnetic metals Cr, Fe and Co too low in energy beside many of their compounds, so one that has been made can seem unstable, most of all where that element is among its competing phases.", "r²SCAN can give a metal moments that are too large, or that the real one lacks, and can choose the wrong order."], "caution": "The crystal's structure or ground state is in some doubt; see the notes after the results.", "values": {"anisotropy_constant_MJ_per_m3": 4.08, "anisotropy_energy_meV_per_magnetic_atom": 0.35, "easy_axis": "[2 0 −1]", "hard_axis": "b", "direction_is_clear_of_the_k_point_error": true, "anisotropy_field_T": 6.4, "magnetic_hardness_parameter": 1.41, "bound_on_the_energy_product_kJ_per_m3": 509, "spin_magnetisation_T": 1.6, "orbital_moments_μB": {"spins along [2 0 −1]": {"Co1": 0.1, "Co2": 0.078, "Co3": 0.093, "Co4": 0.077, "Co5": 0.087, "Pt": 0.085}, "spins along [0.35 0 1]": {"Co1": 0.081, "Co2": 0.082, "Co3": 0.084, "Co4": 0.089, "Co5": 0.089, "Pt": 0.088}}}, "structure": {"cell": {"a": 9.284, "b": 2.608, "c": 5.965, "beta": 105.33}, "sites": [["Co", "2a", 0, 0, 0], ["Co", "2a", 0.0505, 0, 0.5781], ["Co", "2a", 0.3425, 0, 0.6477], ["Co", "2a", 0.3896, 0, 0.2693], ["Co", "2a", 0.6693, 0, 0.3303], ["Pt", "2a", 0.718, 0, 0.9218]], "relaxed_in": "r²SCAN", "starting_structure": "a calculated one from the Alexandria database"}, "ground_state": {"method": "r²SCAN", "program": "dft", "energy_above_hull_meV_per_atom": 66, "magnetic_order": "ferromagnetic"}, "notes_on_the_results": {"notes": ["Spin–orbit coupling is added to the collinear state by second variation. In r²SCAN the spin moments within atomic spheres are Co1 2.01, Co2 1.96, Co3 2.00, Co4 1.95, Co5 1.99, Pt 0.40 μB. The magnetic atoms are taken to be those of Co1, Co2, Co3, Co4 and Co5.", "The easiest direction is [2 0 −1]. Spins along [0.35 0 1] cost 0.355 meV per magnetic atom more, and along b, the hardest, 0.447. The barrier between the first two is K = 4.08 MJ/m³, to within about 0.14 from the k-points and how they are summed.", "In meV per magnetic atom, the energy along [0.35 0 1] less that along [2 0 −1] is made of +0.344 from spin–orbit coupling in second variation with smearing, +0.009 from removing the smearing and +0.002 from the dipolar fields between the atoms (without a sample's shape). Half the change in each element's spin–orbit energy is Co −0.058, Pt +0.382. That splits what two elements cause together equally between them, and would add up to the first part if second order were exact.", "Orbital moments are means over a site's atoms, projected on orthogonalised (Löwdin) atomic orbitals, in second variation, and positive where parallel to the atom's spin.", "The dipolar part is summed over the spin density of the run without spin–orbit coupling. It leaves out each atom's field on itself, taking an atom to be all the points that lie nearest to it.", "In its projected form, r²SCAN sees the spin density only along the direction that is being tested, so a tilt of the spins away from that direction has no exchange field. Symmetry lets the spins cant when they lie along some of these directions. The projected form leaves out the energy of that canting, which can exceed the whole anisotropy, and reverse its sign.", "The finest k-mesh has 15,876 points. The directions' energies are summed on it by tetrahedra, which have no smearing but converge more slowly with the k-mesh. The density, the spin and orbital moments and the elements' shares have a Gaussian smearing of 0.1 eV. The PAW data and the cutoff, of 627 eV, are the defaults of the DFT code.", "The remaining notes are on the crystal's structure and ground state.", "The search of magnetic orders also led to another form, with space group Cm and 11.80 Å³ per atom, which is 11 meV per atom lower.", "Another structure of this formula, one from Alexandria in space group P-62m, lies 20 meV per atom below the crystal."]}, "run_times": {"this_property": ["r²SCAN single point (6 atoms, 588 k-points, spin-polarised): 1.7 min on 8 vCPUs (Intel Xeon).", "NumPy and SciPy, dipolar sum over the spin density: 5 s on 8 vCPUs (Intel Xeon).", "r²SCAN single point with force-theorem magnetic anisotropy, continued from the converged state, 2 runs (6 atoms, 588 k-points, spin-polarised): 20 min (4,704-point k-mesh for the non-self-consistent bands) and 26 min (15,876-point k-mesh for the non-self-consistent bands) on 8 vCPUs (Intel Xeon).", "Together these used 6.4 vCPU-hours."]}}